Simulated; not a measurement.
{"series": "RuAl(110) | 4 atomic planes of Ti(0001) | another conductor", "what_changes": "that conductor, and with it the match of the lattices", "about": "These values are gathered from the members' own records, and the series may have further members that aren't given here. A pair of members is compared in the methods that have both. The methods disagree on it if two put it in opposite orders, each by more than any stated margin, and it's otherwise too close to tell if one is within that margin. Signs are counted likewise. A percentage is null where the mean size is within the margin. Agreement between methods doesn't show that they're right.", "quantities": [{"quantity": "the specific resistance at 300 K, in fΩ m²", "methods_and_checks": ["Landauer transmission at zero bias between perfect leads, by plane-wave DFT, with every method on one structure. The value is 1/G − (1/G₁ + 1/G₂)/2, where G₁ and G₂ are the ballistic conductances of the two leads alone. This method missed its lab check. On sharp joins of 27 pairs of elemental metals, the main method differed from the resistances measured in cold, mostly sputtered multilayers by a factor of 1.8 on average, with 16 too high, and several off by over threefold. A magnet counted by a quarter of the sum of its two spins' resistances. Without the 4 pairs that mix most in those samples the mean factor was 1.6. Where two pairs' measurements differ by over 75%, it ordered them rightly 83% of the time. Through a layer of h-BN it was many orders of magnitude under the one measurement, whose transferred sheet may not have been in clean contact. We found no usable measurement for a conducting liner, a residue or a compound's join."], "members": [{"member": "Ru(0001)", "note": "12:10:6 cells of Ru:Ti:RuAl, with their closest rows 27° and 21° apart and strains of up to 3.7%.", "r²SCAN": 2.86, "PBEsol": 2.62, "LAK": 3.15}, {"member": "RuAl(110)", "note": "6:10:6 cells of RuAl:Ti:RuAl, with their closest rows 19° apart and strains of up to 1.1%.", "r²SCAN": 3.71, "PBEsol": 3.25, "LAK": 4.25}], "agreement": {"margin": 0.02, "all methods": {"on_each_member's_sign": {"agree": 2, "disagree": 0}, "on_each_pair's_order": {"agree": 1, "disagree": 0}}, "PBEsol against r²SCAN": {"on_each_member's_sign": {"agree": 2, "disagree": 0}, "on_each_pair's_order": {"agree": 1, "disagree": 0}, "mean_difference": -0.35, "mean_absolute_difference_as_percent_of_the_mean_size": 10.7, "mean_absolute_difference_in_changes_between_members_as_percent_of_their_mean_size": 25.9}, "LAK against r²SCAN": {"on_each_member's_sign": {"agree": 2, "disagree": 0}, "on_each_pair's_order": {"agree": 1, "disagree": 0}, "mean_difference": 0.415, "mean_absolute_difference_as_percent_of_the_mean_size": 12.6, "mean_absolute_difference_in_changes_between_members_as_percent_of_their_mean_size": 29.4}}}, {"quantity": "the work of adhesion (the least, where several interfaces were parted), in J/m²", "methods_and_checks": ["Plane-wave DFT, at 0 K, with the other methods as single points. Works of adhesion missed our lab check, on 12 similar pairs, nearly all with Cu. Clean cells at 0 K differed from the measurements, most of which were made hot, by 99% of their size on average (10 too high)."], "members": [{"member": "Ru(0001)", "note": "12:10:6 cells of Ru:Ti:RuAl, with their closest rows 27° and 21° apart and strains of up to 3.7%.", "r²SCAN": 4.51, "PBEsol": 4.74, "RPBE": 3.93}, {"member": "RuAl(110)", "note": "6:10:6 cells of RuAl:Ti:RuAl, with their closest rows 19° apart and strains of up to 1.1%.", "r²SCAN": 4.53, "PBEsol": 4.77, "RPBE": 3.94}], "agreement": {"margin": 0.05, "all methods": {"on_each_member's_sign": {"agree": 2, "disagree": 0}, "on_each_pair's_order": {"agree": 0, "disagree": 0, "too_close_to_tell": 1}}, "PBEsol against r²SCAN": {"on_each_member's_sign": {"agree": 2, "disagree": 0}, "on_each_pair's_order": {"agree": 0, "disagree": 0, "too_close_to_tell": 1}, "mean_difference": 0.235, "mean_absolute_difference_as_percent_of_the_mean_size": 5.2, "mean_absolute_difference_in_changes_between_members_as_percent_of_their_mean_size": null}, "RPBE against r²SCAN": {"on_each_member's_sign": {"agree": 2, "disagree": 0}, "on_each_pair's_order": {"agree": 0, "disagree": 0, "too_close_to_tell": 1}, "mean_difference": -0.585, "mean_absolute_difference_as_percent_of_the_mean_size": 12.9, "mean_absolute_difference_in_changes_between_members_as_percent_of_their_mean_size": null}}}]}